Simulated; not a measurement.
{"material": "GaN/In₀.₁₈₇₅Al₀.₄₃₇₅Ga₀.₃₇₅N on GaN(0001)", "family": "junctions of wurtzite nitrides and oxides", "design": {"substrate": "GaN", "face": "0001", "first": "GaN", "second": "In0.1875Al0.4375Ga0.375N"}, "junction": "GaN/In₀.₁₈₇₅Al₀.₄₃₇₅Ga₀.₃₇₅N on GaN(0001)", "substrate": "GaN", "face": "0001", "method": "VASP. Each layer is strained to the substrate's lattice and relaxed in r²SCAN+rVV10. Its band edges are HSE06's, plus the shift that spin–orbit coupling gives the valence edge in r²SCAN. A superlattice of the two, relaxed in r²SCAN, lines them up. An alloy's conduction edge is the centre of its lowest unfolded valley.", "check_against_measurements": {"summary": "Against ten measured wurtzite junctions, all with GaN or ZnO as one side, changes in the barrier for holes were worse than predicting none. That comes from ScAlN on GaN, which missed a second-hand value (Jin et al., 2020, as quoted by Lonergan et al., 2026) by 0.79 eV. Our DFT code gives the same barrier within 0.01, and the cause is unchecked. Scandium was left out of these rules after that was seen. The other nine missed by 0.07 on average, where their measured barriers average only 0.11 and none is over 0.25, so they miss the bar too. Of four barriers for electrons, two came out at about half the measured value, and one at over twice it. Larger barriers are unchecked, and the gaps weren't scored.", "properties": {"barrier for electrons": {"bar": "missed, with only four measured junctions against the six needed, which were 0.18 eV off on barriers that average 0.33", "least_change_taken_as_resolved": "0.35 eV"}, "barrier for holes": {"bar": "missed, with an error in a change of 0.25 eV, or 0.09 without one junction with scandium, where predicting no change has 0.17 and the bar is half of that", "least_change_taken_as_resolved": "0.35 eV"}}, "failed": {"barrier for holes, counting one junction with scandium, which was then left out of the family": "an error in a change of 0.25 eV, against a bar of 0.09 and 0.17 for predicting no change"}}, "limits": "The atoms are at rest and the interfaces abrupt. Each layer is taken as coherent and uniform, whether or not it could be grown so. This method's gaps are mostly too small, by up to about 0.3 eV in cubic III–V compounds, 0.5 in cubic II–VI ones and 0.9 in ZnO, so it can close a narrow gap that is really open. On this polar face the layers' polarisation gives them fields. The barriers are the steps at the interfaces, without those. An alloy's small cell can split its top valence bands without any strain, which lifts its valence edge. The small cell also mixes the valleys, so the conduction edge can lie 0.3 eV above the cell's lowest level, and is then uncertain by about 0.1. The line-up is the mean over two cuts of the alloy's cell, of which the first is shown.", "definition": "A barrier is the step in energy that a carrier meets in passing from the first layer into the second, as the mean of the superlattice's two interfaces. For electrons it is the second layer's conduction edge less the first's, and for holes the first layer's valence edge less the second's.", "barriers_eV": {"HSE06": {"electrons": -0.026, "holes": 0.076}, "HSE06 with spin–orbit coupling": {"electrons": -0.026, "holes": 0.076}}, "alignment_as_calculated": "of type II, with electrons in the second layer and holes in the first, whose edges lie 3.20 eV apart, though its smaller barrier is near enough to zero for the method's error to change the type", "fields_along_0001_in_the_superlattices_layers_MV_per_cm": [0.2, 0.6], "first_layer": {"material": "GaN", "cell": "four atoms", "unstrained_a_by_Vegards_law_A": 3.182, "mean_strain_in_plane_percent": 0.0, "strain_along_growth_axis_percent": -0.0, "mean_tensile_stress_in_plane_GPa": 0.0, "mean_bond_lengths_A": {"Ga–N": 1.947}, "band_gap_eV": {"HSE06": 3.224, "HSE06 with spin–orbit coupling": 3.223}, "HSE06_valleys_above_conduction_edge_eV": {"Γ": [-0.0], "U": [2.18, 2.18, 2.18], "K": [3.11], "M": [3.15, 3.15, 3.15]}, "r2SCAN_splitting_of_top_two_valence_bands_eV": 0.004, "structure_before_relaxing": {"cell_A": [[3.182, 0.0, 0.0], [-1.591, 2.756, 0.0], [0.0, 0.0, 5.181]], "symbols": ["Ga", "N", "Ga", "N"], "positions_A": [[0.0, 1.837, 1.295], [0.0, 1.837, 3.238], [1.591, 0.919, 3.886], [1.591, 0.919, 0.648]]}, "structure_after_relaxing": {"cell_A": [[3.182, 0.0, 0.0], [-1.591, 2.756, 0.0], [0.0, 0.0, 5.181]], "symbols": ["Ga", "N", "Ga", "N"], "positions_A": [[0.0, 1.837, 1.291], [0.0, 1.837, 3.243], [1.591, 0.919, 3.881], [1.591, 0.919, 0.652]]}}, "second_layer": {"material": "In0.1875Al0.4375Ga0.375N", "cell": "one special quasirandom structure of 32 atoms", "unstrained_a_by_Vegards_law_A": 3.214, "mean_strain_in_plane_percent": -1.0, "strain_along_growth_axis_percent": 0.75, "mean_tensile_stress_in_plane_GPa": -4.2, "mean_bond_lengths_A": {"Al–N": 1.901, "Ga–N": 1.951, "In–N": 2.093}, "band_gap_eV": {"HSE06": 3.274, "HSE06 with spin–orbit coupling": 3.272}, "HSE06_valleys_above_conduction_edge_eV": {"Γ": [0.0], "U": [1.98, 1.99, 1.99], "K": [2.6], "M": [2.89, 2.91, 2.94]}, "r2SCAN_splitting_of_top_two_valence_bands_by_strain_and_the_cells_low_symmetry_eV": 0.031, "structure_before_relaxing": {"cell_A": [[6.364, 0.0, 0.0], [-3.182, 5.511, 0.0], [0.0, 0.0, 10.44]], "symbols": ["Al", "N", "Ga", "N", "In", "N", "Al", "N", "Al", "N", "Ga", "N", "Al", "N", "Ga", "N", "Al", "N", "In", "N", "Ga", "N", "Al", "N", "In", "N", "Ga", "N", "Al", "N", "Ga", "N"], "positions_A": [[0.0, 1.837, 1.305], [0.0, 1.837, 3.263], [1.591, 0.919, 3.915], [1.591, 0.919, 0.653], [0.0, 1.837, 6.525], [0.0, 1.837, 8.483], [1.591, 0.919, 9.135], [1.591, 0.919, 5.873], [-1.591, 4.593, 1.305], [-1.591, 4.593, 3.263], [0.0, 3.674, 3.915], [0.0, 3.674, 0.653], [-1.591, 4.593, 6.525], [-1.591, 4.593, 8.483], [0.0, 3.674, 9.135], [0.0, 3.674, 5.873], [3.182, 1.837, 1.305], [3.182, 1.837, 3.263], [4.773, 0.919, 3.915], [4.773, 0.919, 0.653], [3.182, 1.837, 6.525], [3.182, 1.837, 8.483], [4.773, 0.919, 9.135], [4.773, 0.919, 5.873], [1.591, 4.593, 1.305], [1.591, 4.593, 3.263], [3.182, 3.674, 3.915], [3.182, 3.674, 0.653], [1.591, 4.593, 6.525], [1.591, 4.593, 8.483], [3.182, 3.674, 9.135], [3.182, 3.674, 5.873]]}, "structure_after_relaxing": {"cell_A": [[6.364, 0.0, 0.0], [-3.182, 5.511, 0.0], [0.0, 0.0, 10.456]], "symbols": ["Al", "N", "Ga", "N", "In", "N", "Al", "N", "Al", "N", "Ga", "N", "Al", "N", "Ga", "N", "Al", "N", "In", "N", "Ga", "N", "Al", "N", "In", "N", "Ga", "N", "Al", "N", "Ga", "N"], "positions_A": [[-0.003, 1.845, 1.222], [0.09, 1.903, 3.134], [1.604, 0.925, 3.831], [1.598, 0.898, 0.66], [0.05, 1.834, 6.611], [0.011, 1.787, 8.721], [1.598, 0.896, 9.207], [1.695, 0.822, 5.791], [-1.597, 4.582, 1.279], [-1.602, 4.584, 3.197], [-0.017, 3.678, 3.922], [-0.136, 3.621, 0.634], [-1.577, 4.603, 6.52], [-1.59, 4.653, 8.434], [-0.03, 3.689, 9.162], [-0.004, 3.802, 5.89], [3.179, 1.852, 1.23], [3.091, 1.917, 3.119], [4.76, 0.966, 3.945], [4.76, 1.05, 0.602], [3.159, 1.822, 6.594], [3.157, 1.788, 8.559], [4.755, 0.921, 9.167], [4.686, 0.833, 6.043], [1.602, 4.575, 1.29], [1.601, 4.491, 3.381], [3.197, 3.661, 3.957], [3.32, 3.61, 0.592], [1.579, 4.579, 6.574], [1.582, 4.621, 8.504], [3.203, 3.675, 9.112], [3.189, 3.7, 5.959]]}}, "superlattice_before_relaxing": {"cell_A": [[6.364, 0.0, 0.0], [-3.182, 5.511, 0.0], [0.0, 0.0, 31.227]], "symbols": ["Ga", "N", "Ga", "N", "Ga", "N", "Ga", "N", "Ga", "N", "Ga", "N", "Ga", "N", "Ga", "N", "Ga", "N", "Ga", "N", "Ga", "N", "Ga", "N", "Ga", "N", "Ga", "N", "Ga", "N", "Ga", "N", "Ga", "N", "Ga", "N", "Ga", "N", "Ga", "N", "Ga", "N", "Ga", "N", "Ga", "N", "Ga", "N", "Al", "N", "Ga", "N", "In", "N", "Al", "N", "Al", "N", "Ga", "N", "Al", "N", "Ga", "N", "Al", "N", "In", "N", "Ga", "N", "Al", "N", "In", "N", "Ga", "N", "Al", "N", "Ga", "N", "Al", "N", "Ga", "N", "Al", "N", "Ga", "N", "Al", "N", "In", "N", "In", "N", "Ga", "N"], "positions_A": [[0.0, 1.837, 1.291], [-0.0, 1.837, 3.243], [1.591, 0.919, 3.881], [1.591, 0.919, 0.652], [0.0, 1.837, 6.471], [-0.0, 1.837, 8.423], [1.591, 0.919, 9.062], [1.591, 0.919, 5.833], [0.0, 1.837, 11.652], [-0.0, 1.837, 13.604], [1.591, 0.919, 14.243], [1.591, 0.919, 11.014], [-1.591, 4.593, 1.291], [-1.591, 4.593, 3.243], [-0.0, 3.674, 3.881], [0.0, 3.674, 0.652], [-1.591, 4.593, 6.471], [-1.591, 4.593, 8.423], [-0.0, 3.674, 9.062], [0.0, 3.674, 5.833], [-1.591, 4.593, 11.652], [-1.591, 4.593, 13.604], [-0.0, 3.674, 14.243], [0.0, 3.674, 11.014], [3.182, 1.837, 1.291], [3.182, 1.837, 3.243], [4.773, 0.919, 3.881], [4.773, 0.919, 0.652], [3.182, 1.837, 6.471], [3.182, 1.837, 8.423], [4.773, 0.919, 9.062], [4.773, 0.919, 5.833], [3.182, 1.837, 11.652], [3.182, 1.837, 13.604], [4.773, 0.919, 14.243], [4.773, 0.919, 11.014], [1.591, 4.593, 1.291], [1.591, 4.593, 3.243], [3.182, 3.674, 3.881], [3.182, 3.674, 0.652], [1.591, 4.593, 6.471], [1.591, 4.593, 8.423], [3.182, 3.674, 9.062], [3.182, 3.674, 5.833], [1.591, 4.593, 11.652], [1.591, 4.593, 13.604], [3.182, 3.674, 14.243], [3.182, 3.674, 11.014], [-0.003, 1.845, 16.764], [0.09, 1.903, 18.676], [1.604, 0.925, 19.373], [1.598, 0.898, 16.203], [0.05, 1.834, 22.153], [0.011, 1.787, 24.263], [1.598, 0.896, 24.75], [1.695, 0.822, 21.334], [-1.597, 4.582, 16.822], [-1.602, 4.584, 18.74], [-0.017, 3.678, 19.464], [-0.136, 3.621, 16.176], [-1.577, 4.603, 22.062], [-1.59, 4.653, 23.977], [-0.03, 3.689, 24.705], [-0.004, 3.802, 21.433], [3.179, 1.852, 16.773], [3.091, 1.917, 18.661], [4.76, 0.966, 19.488], [4.76, 1.05, 16.144], [3.159, 1.822, 22.136], [3.157, 1.788, 24.101], [4.755, 0.921, 24.71], [4.686, 0.833, 21.586], [1.602, 4.575, 16.833], [1.601, 4.491, 18.924], [3.197, 3.661, 19.5], [3.32, 3.61, 16.134], [1.579, 4.579, 22.116], [1.582, 4.621, 24.047], [3.203, 3.675, 24.654], [3.189, 3.7, 21.501], [-0.003, 1.845, 27.22], [0.09, 1.903, 29.132], [1.604, 0.925, 29.829], [1.598, 0.898, 26.659], [-1.597, 4.582, 27.278], [-1.602, 4.584, 29.196], [-0.017, 3.678, 29.92], [-0.136, 3.621, 26.633], [3.179, 1.852, 27.229], [3.091, 1.917, 29.117], [4.76, 0.966, 29.944], [4.76, 1.05, 26.6], [1.602, 4.575, 27.289], [1.601, 4.491, 29.38], [3.197, 3.661, 29.956], [3.32, 3.61, 26.59]]}, "superlattice_after_relaxing": {"cell_A": [[6.364, 0.0, 0.0], [-3.182, 5.511, 0.0], [0.0, 0.0, 31.227]], "symbols": ["Ga", "N", "Ga", "N", "Ga", "N", "Ga", "N", "Ga", "N", "Ga", "N", "Ga", "N", "Ga", "N", "Ga", "N", "Ga", "N", "Ga", "N", "Ga", "N", "Ga", "N", "Ga", "N", "Ga", "N", "Ga", "N", "Ga", "N", "Ga", "N", "Ga", "N", "Ga", "N", "Ga", "N", "Ga", "N", "Ga", "N", "Ga", "N", "Al", "N", "Ga", "N", "In", "N", "Al", "N", "Al", "N", "Ga", "N", "Al", "N", "Ga", "N", "Al", "N", "In", "N", "Ga", "N", "Al", "N", "In", "N", "Ga", "N", "Al", "N", "Ga", "N", "Al", "N", "Ga", "N", "Al", "N", "Ga", "N", "Al", "N", "In", "N", "In", "N", "Ga", "N"], "positions_A": [[0.016, 1.827, 1.322], [0.009, 1.827, 3.266], [1.587, 0.901, 3.905], [1.584, 0.909, 0.591], [-0.006, 1.829, 6.472], [-0.002, 1.836, 8.423], [1.592, 0.919, 9.054], [1.589, 0.907, 5.85], [0.007, 1.838, 11.646], [0.013, 1.84, 13.593], [1.596, 0.924, 14.259], [1.594, 0.925, 11.0], [-1.597, 4.584, 1.273], [-1.595, 4.584, 3.234], [-0.006, 3.665, 3.891], [-0.02, 3.646, 0.631], [-1.593, 4.583, 6.484], [-1.591, 4.588, 8.432], [0.004, 3.672, 9.064], [-0.005, 3.668, 5.84], [-1.587, 4.603, 11.637], [-1.584, 4.614, 13.578], [-0.017, 3.675, 14.228], [0.007, 3.678, 11.016], [3.154, 1.826, 1.322], [3.165, 1.827, 3.266], [4.769, 0.901, 3.868], [4.767, 0.91, 0.808], [3.184, 1.829, 6.472], [3.185, 1.836, 8.423], [4.774, 0.915, 9.064], [4.771, 0.909, 5.826], [3.182, 1.837, 11.646], [3.181, 1.839, 13.593], [4.78, 0.952, 14.246], [4.776, 0.92, 11.016], [1.583, 4.553, 1.292], [1.586, 4.567, 3.247], [3.18, 3.664, 3.89], [3.187, 3.646, 0.637], [1.589, 4.587, 6.472], [1.592, 4.591, 8.423], [3.18, 3.672, 9.065], [3.182, 3.668, 5.84], [1.594, 4.599, 11.667], [1.595, 4.606, 13.634], [3.211, 3.676, 14.22], [3.181, 3.678, 11.018], [0.013, 1.866, 16.808], [0.099, 1.917, 18.704], [1.614, 0.931, 19.382], [1.598, 0.923, 16.238], [0.054, 1.843, 22.149], [0.009, 1.79, 24.256], [1.597, 0.899, 24.738], [1.699, 0.826, 21.338], [-1.586, 4.588, 16.814], [-1.591, 4.593, 18.736], [-0.009, 3.693, 19.473], [-0.125, 3.616, 16.163], [-1.576, 4.609, 22.064], [-1.593, 4.655, 23.973], [-0.032, 3.693, 24.695], [-0.0, 3.812, 21.437], [3.186, 1.869, 16.794], [3.098, 1.927, 18.676], [4.766, 0.972, 19.492], [4.783, 1.077, 16.197], [3.162, 1.829, 22.132], [3.155, 1.793, 24.093], [4.751, 0.924, 24.697], [4.69, 0.84, 21.588], [1.604, 4.586, 16.827], [1.608, 4.501, 18.921], [3.204, 3.674, 19.5], [3.325, 3.617, 16.149], [1.583, 4.586, 22.117], [1.583, 4.623, 24.042], [3.201, 3.677, 24.653], [3.192, 3.708, 21.5], [-0.008, 1.842, 27.188], [0.083, 1.892, 29.086], [1.579, 0.929, 29.826], [1.594, 0.895, 26.639], [-1.6, 4.586, 27.266], [-1.604, 4.587, 29.185], [-0.026, 3.649, 29.89], [-0.142, 3.623, 26.618], [3.171, 1.845, 27.215], [3.08, 1.896, 29.102], [4.766, 0.972, 29.929], [4.752, 1.05, 26.582], [1.591, 4.58, 27.277], [1.583, 4.494, 29.37], [3.188, 3.651, 29.902], [3.313, 3.61, 26.59]]}, "run_times": ["r²SCAN+rVV10 relaxation of a strained layer in VASP, 2 runs (4 to 32 atoms): 84 to 1,269 s each on 16 vCPUs (AMD EPYC, Intel Xeon).", "r²SCAN and HSE06 levels of a strained layer in VASP, 2 runs (4 to 32 atoms): 319 to 2,115 s each on 16 vCPUs (AMD EPYC).", "r²SCAN levels of a strained layer, without and with spin–orbit coupling, in VASP, 2 runs (4 to 32 atoms): 88 to 881 s each on 16 vCPUs (AMD EPYC, Intel Xeon).", "r²SCAN relaxation of the superlattice in VASP, 2 runs (96 atoms): 1,993 to 2,645 s each on 60 vCPUs (AMD EPYC, Intel Xeon)."]}